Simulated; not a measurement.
{"formula": "K2SbCl5", "space_group": "P2_1/c", "property": "orbital make-up of the electronic states", "method": {"name": "r²SCAN+rVV10, with Löwdin's projections of the states", "program": "our DFT code", "known_error": "In our tests on 61 crystals, our DFT code and VASP agreed within 0.05 eV on a centre and 1 point on a share nine times in ten, but another choice of orbitals often changes a share by 10 to 60% of itself, and typically moves a centre by 0.1 eV, or by 0.3 for an early metal's d and 0.7 for a metal's p."}, "notes": ["Our DFT code projects the states on free atoms' orbitals, made orthogonal by Löwdin's method, and our own script averages over energy, so counts and shares are approximate.", "A shell's centre is the mean energy of the middle 80% of its filled states, over all its element's atoms, and its marks are the means around their 10% and 90% points. Its count includes its share of the bonds, so a formally empty shell has one too.", "Energies are from the valence-band top, and states are counted down to −17 eV. A shell may have gaps between its marks, so its centre is a mean and needn't be a level. Weight in a distant band can pull a mark far out, and the centre too.", "The shares of the highest filled and the lowest empty state are means over any states that are degenerate with them. Those within 0.3 eV can differ, since a flatter band nearby can outweigh that state.", "The rest of the states lies in shells that aren't named, such as most elements' outer s, or in no orbital, as between the atoms. Most metals' empty p shells aren't projected on, so their neighbours' counts and shares take in part of that weight.", "These states are calculated without spin–orbit coupling, which would split Sb 5p.", "The remaining notes are on the crystal's structure and ground state.", "The gap of a halide in r²SCAN+rVV10 is typically 25 to 35% too narrow, by our tests."], "structure": {"cell": {"a": 8.833, "b": 12.242, "c": 8.819, "beta": 110.81}, "sites": [["K", "4e", 0.1223, 0.1267, 0.1565], ["K", "4e", 0.3163, 0.6738, 0.9107], ["Sb", "4e", 0.3177, 0.0074, 0.7998], ["Cl", "4e", 0.0791, 0.1387, 0.7877], ["Cl", "4e", 0.1116, 0.6181, 0.1417], ["Cl", "4e", 0.2594, 0.5953, 0.5525], ["Cl", "4e", 0.3288, 0.0769, 0.5326], ["Cl", "4e", 0.4855, 0.1547, 0.2017]], "relaxed_in": "r²SCAN+rVV10", "starting_structure": "a calculated one from the Materials Project"}, "values": {"filled_shells": {"K 3p": {"electrons_per_atom": 6.0, "centre_eV": -11.79, "lower_mark_eV": -11.9, "upper_mark_eV": -11.7}, "Sb 5s": {"electrons_per_atom": 1.9, "centre_eV": -6.98, "lower_mark_eV": -12.2, "upper_mark_eV": -0.2}, "Sb 5p": {"electrons_per_atom": 2.0, "centre_eV": null, "lower_mark_eV": null, "upper_mark_eV": -1.8}, "Cl 3p": {"electrons_per_atom": 5.6, "centre_eV": -1.82, "lower_mark_eV": -3.6, "upper_mark_eV": -0.8}}, "shares_within_0.3_eV_of_the_valence_band_top_percent": {"Cl 3p": 74, "Sb 5s": 18, "Sb 5p": 7, "the rest": 2}, "shares_within_0.3_eV_of_the_conduction_band_bottom_percent": {"Sb 5p": 53, "Cl 3p": 30, "Sb 5s": 5, "the rest": 11}, "shares_of_the_highest_filled_state_percent": {"Cl 3p": 76, "Sb 5s": 16, "Sb 5p": 7, "the rest": 1}, "shares_of_the_lowest_empty_state_percent": {"Sb 5p": 55, "Cl 3p": 29, "Sb 5s": 5, "the rest": 11}}, "ground_state": {"method": "r²SCAN+rVV10", "program": "our DFT code", "energy_above_hull_meV_per_atom": 0, "magnetic_order": "none"}, "notes_on_the_results": {"notes": ["Part of Sb 5p lies far down, among the s bands, which pull its lower mark down to −14.3 eV, and can pull its centre too, which comes out at −4.72 eV, so neither is given as a value.", "The highest energy at which K 3p holds most of the states is −11.62 eV, and the next band begins 3.35 eV above that."]}, "run_times": {"this_property": ["Our DFT code, r²SCAN+rVV10 single point with density of states (32 atoms, 3×3×3 k-mesh, 245-point k-mesh for the density of states): 2.0 min on 16 vCPUs (AMD EPYC)."]}}